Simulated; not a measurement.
{"fragment": "NH2NH", "formula": "H3N2", "covered_by": "(EtCp)*, 2 in the cell, or 1.2 a nm²", "abbreviations": {"EtCp": "ethylcyclopentadienyl, C7H9"}, "face": "Ir(111)", "about": "Part of a network of reactions for the thermal atomic layer deposition of Ir on itself. The slab was cut from the crystal at rev-vdW-DF2's lattice (a = 3.859 Å), and is 11.1 Å thick, with its lowest 67% of atoms held. In rev-vdW-DF2's tests of this slab with Cl, CO and an adatom, a finer k-mesh than the energies' moved an energy of adsorption by up to 0.02 eV (1.0%), a wider cell (where the site was the same) by 0.05 eV (2.3%), and more held layers by 0.06 eV (2.9%), where the percentages are of those energies' mean size.", "method": "Plane-wave PAW DFT in our DFT code. rev-vdW-DF2 made the structures and vibrations, from starts that learned potentials proposed, and r²SCAN+rVV10, optB88-vdW and RPBE are single points on those structures. optB88-vdW is close kin to rev-vdW-DF2, so their agreement shows little. RPBE has no dispersion, so it binds large fragments too weakly, to the slab and to each other. A star marks what is adsorbed. Energies are electronic, with no zero-point energy unless they say so. PET-MAD ran with D3 dispersion. The slab is Ir150, with its lowest 100 atoms held, in a cell of 1.61 nm² by 30 Å, with a dipole correction. Its k-mesh is 2×2 shifted for structures and 3×3 shifted for energies, which are extrapolated from a Gaussian smearing of 0.2 eV. Each energy had a search for lower electronic states. rev-vdW-DF2's also tested for a magnet, and the other methods have spin only where it found one. In a bond or a structure the slab's atoms are marked (s) and the layer's (l), and z is from the slab's highest atom under the layer alone. Atoms count as bonded within 1.22 times the sum of their covalent radii plus 0.1 Å, and hollows of different stacking aren't told apart. Wavenumbers are with the slab held still, so by the reduced mass the stretch of a bond to one of its atoms is too low, by up to about half where that atom is much the lighter. The layer is held still too, so the stretch of a heavy atom's bond to one of its light atoms can be several times too low. The layer's copies are spectators, and whatever the equation names is added to them. Every structure has that same count, which stay whole on the slab but are arranged anew, and its energy is taken against the layer alone, as its own search arranged it, which needn't be the lowest way. What is added can squeeze the spectators into the rest of a small cell, which can cost more than on a wide face at this coverage. Only a metal atom that is added, bare or in a complex, may bond to spectators, and not if one of its ligands is their like. Any other bond to one counts as another species, and so as another step. Whether such a layer would form, or last at a process's temperature, isn't tested here.", "the_layer_alone_in_rev-vdW-DF2": {"copies_by_their_bonds": {"C to 1 Ir (×5)": 2}}, "known_errors": ["Against 9 binding energies of H, O and small molecules on Ru, Rh and Ir, derived from measurements, the mean absolute error was 0.33 eV (29% of the mean size) in rev-vdW-DF2, 0.49 (43%) in r²SCAN+rVV10, 0.33 (29%) in optB88-vdW and 0.29 (25%) in RPBE. In rev-vdW-DF2, all of them were too strong. RPBE's error is mostly that of NH₃ and two alkanes, which it binds too weakly or not at all. In rev-vdW-DF2, 7 differences between them of over 0.2 eV (0.61 on average) were 25% off, and 100% had the right sign. So rev-vdW-DF2 missed our pass mark (0.2 eV and 25%, with differences under 50% off and 85% right in sign). Trends between faces are barely tested. No measured case had a halogen, a precursor or a large ligand, or was on Mo or a compound.", "That check is of clean faces. Among spectators only two values were checked, water's binding among O on Ru and CO's barrier to burning among O on Rh (with 0.44 of a layer, against the measured 0.5), and the mean absolute error was 0.18 eV (20% of the mean size) in rev-vdW-DF2, 0.33 (37%) in r²SCAN+rVV10, 0.18 (21%) in optB88-vdW and 0.27 (30%) in RPBE. These are too few for a pass.", "A lower arrangement may exist. A fragment that is no step's reactant has seldom had such a start.", "Of 161 random states and tops on covered faces, a search twice as long from another seed found one lower by over 0.1 eV for 29 (18%), by 1.12 eV at most, and only a higher one for 25. It found one for 1 of the 2 that had none.", "In 14 random cases with no spin in the narrower cells, VASP's r²SCAN+rVV10 gave the saddles' heights over their two ends within 0.008 eV of this program's on average (1.0% of their mean size), and 0.04 eV at worst."], "search": "The learned potential PET-MAD relaxed 73 starts, and then 32 changes to the lowest. Another learned potential relaxed the lowest again. DFT relaxed 4 of the proposed structures.", "reaction": "2 NH3(g) → NH2NH* + 1.5 H2(g)", "its_energy_eV": {"covered": {"rev-vdW-DF2": 0.73, "r²SCAN+rVV10": 0.68, "optB88-vdW": 0.77, "RPBE": 1.78, "range": "1.10 eV, 111% of their mean size (0.09 eV without RPBE)", "signs": "agree"}, "clean": {"rev-vdW-DF2": 0.34, "r²SCAN+rVV10": 0.27, "optB88-vdW": 0.41, "RPBE": 1.41}}, "rise_from_the_clean_face_eV": {"rev-vdW-DF2": 0.38, "r²SCAN+rVV10": 0.41, "optB88-vdW": 0.37, "RPBE": 0.37, "range": "0.04 eV, 10% of their mean size (0.04 eV without RPBE)", "signs": "agree"}, "in_rev-vdW-DF2": {"bonded": "N to 2 Ir; N to 1 Ir", "bonded_on_the_clean_face": "N to 2 Ir; N to 1 Ir", "bonds_to_the_slab_Å": {"N1–Ir(s)": [2.11, 2.11], "N3–Ir(s)": [2.14]}, "own_bonds_Å": {"N1–H2": 1.03, "N1–N3": 1.45, "N3–H4": 1.03, "N3–H5": 1.03}, "bader_charge_e": -0.16, "bader_charges_e": {"N1": -0.65, "H2": 0.37, "N3": -0.66, "H4": 0.39, "H5": 0.39}, "work_function_eV": {"the_layer_alone": 4.25, "with_it": 3.74}, "wavenumbers_cm-1": "205 256 358 405 508 676 736 882 1034 1191 1273 1529 3251 3316 3354", "to_the_nearest_spectators_Å": ["H2–H(l) 3.15", "N1–H(l) 4.25"], "structure_Å": "N1 0.00 0.00 1.42; H2 -0.54 -0.31 2.24; N3 1.22 0.70 1.79; H4 1.00 1.57 2.31; H5 1.86 0.08 2.30; Ir(s) 0.43 -1.33 -0.16; Ir(s) -0.93 1.03 -0.16; Ir(s) 1.87 1.09 -0.21; H(l) -2.85 -2.45 2.34; H(l) -2.47 3.36 2.24"}, "notes": ["Some of the clean face's values are from a cell of another width."], "run_times": ["a search for a fragment's layers with the learned potential PET-MAD (262 atoms): 4,219 s on 16 vCPUs (AMD EPYC).", "anneals by molecular dynamics, and relaxations with a learned potential, and not DFT (182 atoms): 118 s on one shared H100.", "relaxations with a learned potential, and not DFT, 2 runs (182 to 187 atoms): 2 s each on one shared H100.", "rev-vdW-DF2 relaxation of a slab in our DFT code, 8 runs (182 to 187 atoms): 279 to 992 s each on 16 vCPUs (AMD EPYC, Intel Xeon).", "a run of our DFT code that needed more memory, 3 runs (182 to 187 atoms): 237 to 674 s each on 16 vCPUs (AMD EPYC, Intel Xeon).", "rev-vdW-DF2 single point on a slab in our DFT code, with a search for lower electronic states, 3 runs (182 to 187 atoms): 706 to 2,561 s each on 32 vCPUs (AMD EPYC, Intel Xeon).", "a search for a fragment's poses with the learned potential PET-MAD (155 atoms): 310 s on 16 vCPUs (Intel Xeon).", "a search for a fragment's poses among spectators with the learned potential PET-MAD (187 atoms): 896 s on 16 vCPUs (Intel Xeon).", "r²SCAN+rVV10 single point on a slab in our DFT code, with a search for lower electronic states, 2 runs (182 to 187 atoms): 803 to 1,173 s each on 16 vCPUs (AMD EPYC, Intel Xeon).", "optB88-vdW single point on a slab in our DFT code, with a search for lower electronic states, 2 runs (182 to 187 atoms): 224 to 929 s each on 16 vCPUs (Intel Xeon).", "RPBE single point on a slab in our DFT code, with a search for lower electronic states, 2 runs (182 to 187 atoms): 271 to 503 s each on 16 vCPUs (AMD EPYC, Intel Xeon).", "rev-vdW-DF2 single point on a slab in our DFT code, with a search for lower electronic states (182 atoms): 318 s on 16 vCPUs (Intel Xeon).", "rev-vdW-DF2 force constants of an adsorbate by finite differences in our DFT code (187 atoms): 5,494 s on 16 vCPUs (Intel Xeon)."]}